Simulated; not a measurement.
{"formula": "Al(OH)3", "space_group": "P2_1/c", "property": "band gap under pressure", "method": {"name": "r²SCAN+rVV10, from cells of slightly less and more volume with the shape and atoms relaxed, at 0 K", "program": "dft", "known_error": "In our tests of r²SCAN on nine mostly stiff crystals without moments, the gap's dE/d ln V was on average 1.0 eV from the measured one and its dE/dP 7 meV per GPa, though a soft crystal's error per GPa can be many times that."}, "notes": ["Its molecules, chains or layers are only weakly bound to one another, so the modulus, and any slope per GPa, is rough.", "The remaining notes are on the crystal's structure and ground state.", "The gap in r²SCAN+rVV10 is typically 20 to 30% too narrow, by our tests."], "structure": {"cell": {"a": 4.814, "b": 8.611, "c": 5.038, "beta": 107.03}, "sites": [["Al", "4e", 0.027, 0.1659, 0.0431], ["O", "4e", 0.1781, 0.669, 0.188], ["O", "4e", 0.2297, 0.5177, 0.6941], ["O", "4e", 0.2593, 0.1971, 0.8094], ["H", "4e", 0.2245, 0.5399, 0.8821], ["H", "4e", 0.3853, 0.1162, 0.7764], ["H", "4e", 0.3868, 0.6805, 0.2539]], "relaxed_in": "r²SCAN+rVV10", "starting_structure": "a calculated one from the Materials Project"}, "values": {"gap_slope_with_pressure_meV_per_GPa": 112, "gap_slope_with_log_volume_eV": -6.7, "least_direct_gap_slope_with_log_volume_eV": -6.41, "hydrostatic_bulk_modulus_GPa": 59.9}, "measured": ["Measured on Al(OH)3 (phase not stated): bulk modulus 49 GPa."], "ground_state": {"method": "r²SCAN+rVV10", "program": "dft", "energy_above_hull_meV_per_atom": 15, "band_gap_eV": 6.34, "magnetic_order": "none"}, "notes_on_the_results": {"notes": ["With 2% less and more volume (steps of 0.02 in ln V), and the shape and atoms relaxed, the pressure changes by +1.27 and −1.12 GPa, which is a bulk modulus of 59.9 GPa. Each 1% of volume changes a by 0.38%, b by 0.24% and c by 0.25%, and the angles too.", "The r²SCAN+rVV10 gap changes by +129 meV when squeezed and by −139 meV when stretched, so dE/d ln V is −6.70 eV and dE/dP is 111.8 meV per GPa.", "The least direct gap changes by +129 meV when squeezed and by −128 meV when stretched, so its dE/d ln V is −6.41 eV and its dE/dP is 106.9 meV per GPa.", "The remaining notes are on the crystal's structure and ground state.", "The crystal lies 15 meV per atom above another structure of this formula, one from the Materials Project in space group P2_12_12_1."]}, "run_times": {"this_property": ["r²SCAN+rVV10 relaxation in a fixed cell, 9 runs (28 atoms, 210 k-points): from 7 s (1 step) to 40 s (3 steps) on 16 vCPUs, summing to 2.9 min.", "r²SCAN+rVV10 single point with band energies, 3 runs (28 atoms, 48 k-points): from 5 s to 7 s (both of those: bands at 74 k-points) on 16 vCPUs (AMD EPYC), summing to 18 s.", "Together these used 51 vCPU-minutes."]}}